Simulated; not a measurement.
{"formula": "Na3Y3HfS8", "space_group": "R-3m", "property": "effective masses", "method": {"name": "r²SCAN without spin–orbit coupling or phonons, as the bare bands' conductivity masses, averaged over each edge's carriers at 300 K", "program": "The DFT code and BoltzTraP2 26.3.1", "known_error": "In our tests against HSE06 with spin–orbit coupling, r²SCAN's mean masses were 8% off for the electrons of 12 semiconductors and 13% off for the holes of nine, which were mostly too light."}, "notes": ["A carrier's mass is the harmonic mean over directions.", "The distance to the next band is the least at one k-point, among the states within 0.1 eV of the edge.", "Spin–orbit coupling splits a degenerate valence top, and can make the holes' density-of-states mass lighter.", "The remaining notes are on the crystal's structure and ground state.", "The gap in r²SCAN is typically 20 to 30% too narrow, by our tests."], "structure": {"cell": {"a": 7.833, "c": 19.996}, "sites": [["Na", "9d", 0.5, 0, 0.5], ["Y", "9e", 0.5, 0, 0], ["Hf", "3a", 0, 0, 0], ["S", "6c", 0, 0, 0.2572], ["S", "18h", 0.157, 0.843, 0.0725]], "relaxed_in": "r²SCAN", "starting_structure": "a calculated one from the Alexandria database"}, "values": {"electron_mass_mₑ": 0.69, "electron_masses_by_direction_mₑ": {"in the ab plane": 0.52, "along c": 1.9}, "electron_density_of_states_mass_mₑ": 0.74, "effective_density_of_conduction_states_at_300_K_per_cm3": 1.6e+19, "conduction_bottom_at": "Γ", "distance_to_the_next_conduction_band_eV": 0.17, "hole_mass_mₑ": 1.0, "hole_masses_by_direction_mₑ": {"in the ab plane": 0.73, "along c": 3.5}, "hole_density_of_states_mass_mₑ": 2.4, "effective_density_of_valence_states_at_300_K_per_cm3": 9.3e+19, "valence_top_at": "Γ", "distance_to_the_next_valence_band_eV": 0.0}, "ground_state": {"method": "r²SCAN", "program": "dft", "energy_above_hull_meV_per_atom": 0, "magnetic_order": "none"}, "notes_on_the_results": {"notes": ["Two bands meet at the valence top, to within 5 meV."]}, "run_times": {"this_property": ["r²SCAN single point with band energies (15 atoms, 3×3×3 k-mesh, bands at 28 k-points): 9 s on 4 vCPUs (AMD EPYC).", "r²SCAN single point with band energies, 5 runs (15 atoms, 3×3×3 k-mesh): from 8 s (bands at 164 k-points) to 24 s (bands at 320 k-points) on 16 vCPUs (AMD EPYC), summing to 70 s.", "BoltzTraP2, band interpolation and Boltzmann transport (15 atoms, 6 bands, 481 irreducible k-points): 14 s on 4 vCPUs (Intel Xeon).", "Together these used 20 vCPU-minutes."]}}